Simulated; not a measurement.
{"fragment": "cyclo[C(CHCH3)CHCHCHCHCH]", "formula": "C8H9", "covered_by": "CN*, 2 in the cell, or 2.0 a nm²", "face": "Ru(0001)", "about": "Part of a network of reactions for the thermal atomic layer deposition of Ru on itself. The slab was cut from the crystal at rev-vdW-DF2's lattice (a = 2.711, c = 4.276 Å), and is 6.4 Å thick, with its lowest 50% of atoms held. In rev-vdW-DF2's tests of this slab with Cl, CO and an adatom, a finer k-mesh than the energies' moved an energy of adsorption by up to 0.01 eV (0.5%), a wider cell (where the site was the same) by 0.01 eV (0.6%), and more held layers by 0.07 eV (3.3%), where the percentages are of those energies' mean size.", "method": "Plane-wave PAW DFT in our DFT code. rev-vdW-DF2 made the structures and vibrations, from starts that learned potentials proposed, and r²SCAN+rVV10, optB88-vdW and RPBE are single points on those structures. optB88-vdW is close kin to rev-vdW-DF2, so their agreement shows little. RPBE has no dispersion, so it binds large fragments too weakly, to the slab and to each other. A star marks what is adsorbed. Energies are electronic, with no zero-point energy unless they say so. PET-MAD ran with D3 dispersion. The slab is Ru64, with its lowest 32 atoms held, in a cell of 1.02 nm² by 22.5 Å, with a dipole correction. Its k-mesh is 2×2 shifted for structures and 3×3 shifted for energies, which are extrapolated from a Gaussian smearing of 0.2 eV. Each energy had a search for lower electronic states. rev-vdW-DF2's also tested for a magnet, and the other methods have spin only where it found one. In a bond or a structure the slab's atoms are marked (s) and the layer's (l), and z is from the slab's highest atom under the layer alone. Atoms count as bonded within 1.22 times the sum of their covalent radii plus 0.1 Å, and hollows of different stacking aren't told apart. Wavenumbers are with the slab held still, so by the reduced mass the stretch of a bond to one of its atoms is too low, by up to about half where that atom is much the lighter. The layer is held still too, so the stretch of a heavy atom's bond to one of its light atoms can be several times too low. The layer's copies are spectators, and whatever the equation names is added to them. Every structure has that same count, which stay whole on the slab but are arranged anew, and its energy is taken against the layer alone, as its own search arranged it, which needn't be the lowest way. What is added can squeeze the spectators into the rest of a small cell, which can cost more than on a wide face at this coverage. Only a metal atom that is added, bare or in a complex, may bond to spectators, and not if one of its ligands is their like. Any other bond to one counts as another species, and so as another step. Whether such a layer would form, or last at a process's temperature, isn't tested here.", "the_layer_alone_in_rev-vdW-DF2": {"copies_by_their_bonds": {"C to 3 Ru; N to 2 Ru": 2}}, "known_errors": ["Against 9 binding energies of H, O and small molecules on Ru, Rh and Ir, derived from measurements, the mean absolute error was 0.33 eV (29% of the mean size) in rev-vdW-DF2, 0.49 (43%) in r²SCAN+rVV10, 0.33 (29%) in optB88-vdW and 0.29 (25%) in RPBE. In rev-vdW-DF2, all of them were too strong. RPBE's error is mostly that of NH₃ and two alkanes, which it binds too weakly or not at all. In rev-vdW-DF2, 7 differences between them of over 0.2 eV (0.61 on average) were 25% off, and 100% had the right sign. So rev-vdW-DF2 missed our pass mark (0.2 eV and 25%, with differences under 50% off and 85% right in sign). Trends between faces are barely tested. No measured case had a halogen, a precursor or a large ligand, or was on Mo or a compound.", "That check is of clean faces. Among spectators only two values were checked, water's binding among O on Ru and CO's barrier to burning among O on Rh (with 0.44 of a layer, against the measured 0.5), and the mean absolute error was 0.18 eV (20% of the mean size) in rev-vdW-DF2, 0.33 (37%) in r²SCAN+rVV10, 0.18 (21%) in optB88-vdW and 0.27 (30%) in RPBE. These are too few for a pass.", "A lower arrangement may exist. A fragment that is no step's reactant has seldom had such a start.", "Of 161 random states and tops on covered faces, a search twice as long from another seed found one lower by over 0.1 eV for 29 (18%), by 1.12 eV at most, and only a higher one for 25. It found one for 1 of the 2 that had none.", "In 14 random cases with no spin in the narrower cells, VASP's r²SCAN+rVV10 gave the saddles' heights over their two ends within 0.008 eV of this program's on average (1.0% of their mean size), and 0.04 eV at worst."], "search": "The learned potential PET-MAD relaxed 56 starts, and then 32 changes to the lowest. Some were set aside, as it broke up (4 starts). Another learned potential relaxed the lowest again. DFT relaxed 5 of the proposed structures.", "reaction": "8 CH4(g) → cyclo[C(CHCH3)CHCHCHCHCH]* + 11.5 H2(g)", "its_energy_eV": {"covered": {"rev-vdW-DF2": 4.7, "r²SCAN+rVV10": 5.36, "optB88-vdW": 4.83, "RPBE": 8.11, "range": "3.41 eV, 59% of their mean size (0.66 eV without RPBE)", "signs": "agree"}, "clean": {"rev-vdW-DF2": 4.89, "r²SCAN+rVV10": 5.54, "optB88-vdW": 5.05, "RPBE": 8.13}}, "rise_from_the_clean_face_eV": {"rev-vdW-DF2": -0.19, "r²SCAN+rVV10": -0.18, "optB88-vdW": -0.22, "RPBE": -0.02, "range": "0.20 eV, 131% of their mean size (0.04 eV without RPBE)", "signs": "too near zero to tell"}, "in_rev-vdW-DF2": {"bonded": "C to 1 Ru (×5)", "bonded_on_the_clean_face": "C to 1 Ru (×6)", "bonds_to_the_slab_Å": {"C5–Ru(s)": [2.21], "C8–Ru(s)": [2.16], "C12–Ru(s)": [2.18], "C14–Ru(s)": [2.52], "C16–Ru(s)": [2.16]}, "own_bonds_Å": {"C1–C5": 1.51, "C5–C7": 1.45, "C7–C8": 1.45, "C8–C10": 1.44, "C10–C12": 1.43, "C12–C14": 1.44, "C7–C16": 1.46, "C14–C16": 1.44}, "bader_charge_e": -0.32, "bader_charges_e": {"C1": 0.02, "C5": -0.11, "C7": -0.06, "C8": -0.12, "C10": -0.1, "C12": -0.1, "C14": -0.11, "C16": -0.12}, "work_function_eV": {"the_layer_alone": 5.67, "with_it": 4.55}, "wavenumbers_cm-1": "82 94 106 184 215 256 265 290 315 419 437 494 521 532 558 653 720 768 781 793 852 869 887 920 949 967 980 1010 1056 1104 1110 1176 1246 1309 1338 1347 1358 1383 1393 1408 1420 1435 2821 2905 2968 3004 3011 3026 3054 3069 3075", "to_the_nearest_spectators_Å": ["H6–C(l) 2.49", "H15–N(l) 2.56"], "structure_Å": "C1 0.00 0.00 2.84; H2 0.92 0.61 2.76; H3 0.23 -0.98 2.36; H4 -0.19 -0.20 3.91; C5 -1.17 0.72 2.21; H6 -1.26 1.76 2.55; C7 -2.45 0.05 2.10; C8 -2.54 -1.40 2.11; H9 -1.70 -1.98 2.50; C10 -3.83 -2.04 2.07; H11 -3.88 -3.11 2.34; C12 -5.05 -1.29 2.13; H13 -5.94 -1.76 2.53; C14 -4.95 0.15 2.08; H15 -5.84 0.73 2.36; C16 -3.69 0.82 2.11; H17 -3.65 1.84 2.50; Ru(s) -1.11 0.89 0.00; Ru(s) -2.46 -1.46 -0.05; Ru(s) -5.21 -1.43 -0.04; Ru(s) -3.86 0.94 -0.04; C(l) -1.37 3.97 1.40; N(l) -6.51 3.17 1.89"}, "run_times": ["a search for a fragment's layers with the learned potential PET-MAD (92 atoms): 2,597 s on 16 vCPUs (AMD EPYC).", "anneals by molecular dynamics, and relaxations with a learned potential, and not DFT (68 atoms): 94 s on one shared H100.", "relaxations with a learned potential, and not DFT, 2 runs (68 to 85 atoms): 1 to 2 s each on one shared H100.", "rev-vdW-DF2 relaxation of a slab in our DFT code, 9 runs (68 to 85 atoms): 43 to 175 s each on 16 vCPUs (AMD EPYC, Intel Xeon).", "rev-vdW-DF2 single point on a slab in our DFT code, with a search for lower electronic states, 4 runs (68 to 85 atoms): 35 to 954 s each on 16 vCPUs (AMD EPYC, Intel Xeon).", "a search for a fragment's poses with the learned potential PET-MAD (81 atoms): 669 s on 16 vCPUs (AMD EPYC).", "a search for a fragment's poses among spectators with the learned potential PET-MAD (85 atoms): 281 s on 16 vCPUs (AMD EPYC).", "r²SCAN+rVV10 single point on a slab in our DFT code, with a search for lower electronic states, 2 runs (68 to 85 atoms): 127 to 141 s each on 16 vCPUs (AMD EPYC).", "optB88-vdW single point on a slab in our DFT code, with a search for lower electronic states, 2 runs (68 to 85 atoms): 48 to 64 s each on 16 vCPUs (AMD EPYC, Intel Xeon).", "RPBE single point on a slab in our DFT code, with a search for lower electronic states, 2 runs (68 to 85 atoms): 33 to 60 s each on 16 vCPUs (AMD EPYC).", "rev-vdW-DF2 force constants of an adsorbate by finite differences in our DFT code, 3 runs (85 atoms): 434 to 843 s each on 16 vCPUs (AMD EPYC, Intel Xeon)."]}